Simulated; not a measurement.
{"formula": "BaRhRuO6", "space_group": "P312", "property": "piezoelectric response", "method": {"name": "PBEsol+U (U = 3.5 eV on Rh and 3.5 eV on Ru), from the Berry phases and stresses of strained cells, the Born charges and the vibrations at Γ, at 0 K, in its magnetic order", "program": "dft", "known_error": "In our tests of r²SCAN on three crystals like wurtzite, d₃₃ was 2 to 20% from the measured one, and a soft crystal's coefficients, or those whose electrons' and atoms' parts largely cancel, can be much further off; none of those tests was on a magnet or was in PBEsol+U."}, "notes": ["The coefficients are the independent ones of one domain, in Voigt's notation, with x along a and y in the plane of a and b. e is for a held strain, and d for a free crystal. Both change sign in the inverted crystal.", "The remaining notes are on the crystal's structure and ground state.", "The ground state leaves out spin–orbit coupling, which is strong on Rh and Ru, and can change or remove the moments, and with them the order and any gap.", "r²SCAN can choose the wrong magnetic order, or give one to a crystal that really has none."], "caution": "Some of these results are doubtful; see the notes after them.", "values": {"largest_longitudinal_e_C_per_m2": null, "largest_longitudinal_d_pC_per_N": null, "largest_shear_d_pC_per_N": null, "size_of_hydrostatic_d_pC_per_N": null, "largest_longitudinal_g_mV_m_per_N": null, "largest_thickness_coupling_k2_percent": null, "largest_shear_thickness_coupling_k2_percent": null, "largest_clamped_film_e31f_C_per_m2": null, "largest_harvesting_figure_GPa": null, "e_C_per_m2": null, "d_pC_per_N": null}, "structure": {"cell": {"a": 5.246, "c": 5.595}, "sites": [["Ba", "1a", 0, 0, 0], ["Rh", "1d", "1/3", "2/3", 0.5], ["Ru", "1f", "2/3", "1/3", 0.5], ["O", "6l", 0.3936, 0.0052, 0.3091]], "relaxed_in": "r²SCAN", "starting_structure": "a calculated one from the Alexandria database"}, "ground_state": {"method": "r²SCAN", "program": "dft", "energy_above_hull_meV_per_atom": 21, "magnetic_order": "antiferromagnetic"}, "notes_on_the_results": {"notes": ["In r²SCAN the gap is under 0.3 eV, so the crystal was relaxed again in PBEsol+U, with a U of 3.5 eV on Rh and 3.5 eV on Ru. These results are for that crystal, and the structure that is given is the one from which it began. The new cell is 1.7% smaller, and its gap on the k-mesh is 0.15 eV. Part of any difference from a crystal whose values are in another functional is then the functional's.", "The numbers that follow are only as calculated, and are too unsure to count as results. In PBEsol+U the gap is only 0.09 eV, under our limit of 0.1 eV, below which the response to a field may not be converged.", "Piezoelectric stress coefficients, with x along a and y in the plane of a and b: e₁₄ = 0.10 and e₂₂ = 0.27 C/m². Strain coefficients, for a free crystal, as calculated but too unsure to count: d₁₄ = 0.0 and d₂₂ = 3.5 pC/N.", "Elastic constants, with the atoms free and no field: C₁₁ = 196, C₁₂ = 117, C₁₃ = 54.6, C₃₃ = 95.2, C₄₄ = 31.2 and C₁₅ = 14.0 GPa.", "The longitudinal e is largest in size along the lattice's [1 −1 0], at +0.27 C/m². Of that, +0.16 comes from the electrons with the atoms held, and +0.11 from the atoms' shifts, to which the vibration at 538 cm⁻¹ (89% O, by kinetic energy) gives +0.46.", "A plate's most nearly longitudinal thickness vibration has a coupling k² of up to 0.1%, with the plate's normal along the lattice's [1 −1 0]. Along it, the static permittivity with the cell held is 35.9, and the stiffness against stretching is 196 GPa. A shear thickness vibration's k² is up to 0.6%, with the normal along a. Its motion is along (x, y, z) = (0.00, 1.00, 0.00), with an e of 0.27 C/m² in size and a stiffness at zero field of 39.4 GPa. The static permittivity along that normal is 35.9.", "In a film that its substrate holds in the plane, the transverse coefficient e₃₁,f, which is the charge on its faces for a stretch in the plane, is up to 0.45 C/m² in size, with the film's normal along the lattice's [1 −1 0]. With that normal, e₃₁,f is −0.45 C/m² for a stretch along (x, y, z) = (0.49, 0.85, −0.20), against −0.06 for one across that. Of the −0.45, −0.34 comes from the electrons with the atoms held, and −0.11 from the atoms' shifts, to which the vibration at 538 cm⁻¹ (89% O, by kinetic energy) gives −0.43. The harvesting figure e₃₁,f²/ε is up to 0.64 GPa, with the normal along the lattice's [1 −1 0], where the film's relative permittivity is 36.0.", "In size, the largest longitudinal d is 3.5 pC/N, along the lattice's [1 −1 0]. The largest voltage coefficient g of a plate with electrodes on its faces, which is d over the free crystal's permittivity, both along its normal, is 10.9 mV m/N, along the lattice's [1 −1 0]. The largest shear coefficient of any cut is 7.0 pC/N in size, with the field along a, and the shear in a plane that contains the field. The crystal isn't polar, so an equal pressure on all sides gives no polarisation.", "The remaining notes are on the crystal's structure and ground state.", "Without a U, the gap in r²SCAN of a compound with moments on an open d shell can be several times too narrow."]}, "run_times": {"this_property": ["PBEsol+U single point, 13 runs (18 atoms, spin-polarised): from 5 s (32 k-points, light settings) to 17 s (192 k-points) on 4 vCPUs, summing to 2.5 min.", "PBEsol+U single point (18 atoms, 500 k-points, spin-polarised): 9 s on 16 vCPUs (AMD EPYC).", "PBEsol+U search for the lowest filling of the orbitals, 2 runs (18 atoms, 12 k-points, spin-polarised, light settings): 5 to 37 s each on 4 vCPUs (AMD EPYC).", "PBEsol+U relaxation (18 atoms, 196 k-points, spin-polarised, 5 steps): 10 s on 16 vCPUs (AMD EPYC).", "PBEsol+U single point with band energies, 3 runs (18 atoms, 500 k-points, spin-polarised): from 20 s (bands at 69 k-points) to 26 s (bands at 17 k-points) on 16 vCPUs (Intel Xeon), summing to 66 s.", "PBEsol+U DFPT Γ-point phonons, permittivity and Born charges with their ground state (18 atoms, 196 k-points, 324-point k-mesh for the density and further k-points of its own for the field's response, spin-polarised): 9.2 min on 32 vCPUs (AMD EPYC).", "PBEsol+U single point with Berry-phase polarisation, 5 runs (18 atoms, 324 k-points, spin-polarised): 1.7 to 3.1 min each on 16 vCPUs, summing to 13 min.", "Together these used 9.0 vCPU-hours."]}}